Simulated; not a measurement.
{"formula": "MgCr2O6", "space_group": "C2/m", "property": "altermagnetism and spin splitting", "method": {"name": "r²SCAN+U (U = 1 eV on Cr)", "program": "dft", "known_error": "Its classing of a given order agreed with a second analysis for all 137 antiferromagnets in our tests, so it is as sure as the calculated order and structure."}, "notes": ["These values belong to the calculated collinear order, which may well not be the real one, and another order would have others.", "The remaining notes are on the crystal's structure and ground state.", "r²SCAN+U can choose the wrong magnetic order, or give one to a crystal that really has none."], "caution": "The crystal's structure or ground state is in some doubt; see the notes after the results.", "values": {"is_altermagnet": false, "largest_spin_moment_within_a_sphere_μB": 0.82}, "structure": {"cell": {"a": 9.791, "b": 3.559, "c": 6.594, "beta": 102.49}, "sites": [["Mg", "2a", 0, 0, 0], ["Cr", "4i", 0.2406, 0, 0.6782], ["O", "4i", 0.094, 0, 0.7468], ["O", "4i", 0.2298, 0, 0.3862], ["O", "4i", 0.3803, 0, 0.8815]], "relaxed_in": "r²SCAN+U (U = 1 eV on Cr)", "starting_structure": "a calculated one from the Alexandria database"}, "ground_state": {"method": "r²SCAN+U", "program": "dft", "energy_above_hull_meV_per_atom": 122, "magnetic_order": "antiferromagnetic", "kind_of_order_is_decided_in_this_method": false}, "notes_on_the_results": {"notes": ["In the calculated order, spins are parallel out to 3.56 Å, and opposed in all of the Cr–Cr pairs at 4.57 Å and in none at 4.79 Å. The real crystal's pattern can be another.", "It isn't an altermagnet, since a translation takes one spin's atoms to the other's, which makes the two spins' bands the same at every k-point. None of the orders that were searched is one.", "The remaining notes are on the crystal's structure and ground state.", "Another structure of this formula, one from Alexandria in space group Amm2, lies 38 meV per atom below the crystal.", "The magnetic order is undecided, since the lowest states are too close to rank with confidence.", "The gap depends on the order: in r²SCAN+U and on the same k-points, another state, with a net moment of 2.0 μB per formula unit, has a gap that is 0.09 eV narrower.", "In our tests on oxides of tetravalent or pentavalent Cr, so narrow a gap in r²SCAN with a U was typically a quarter of HSE06's. So it may be several times too narrow, though the only one that we could set against measurement was too wide."]}}